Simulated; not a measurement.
{"property": "core-level binding energies and their shifts (XPS)", "surface": "Ru(0001), with a quarter layer of O in hcp hollows (2×2)", "species": "NiCp2 (bis(cyclopentadienyl)nickel), adsorbed whole. Its Ni is bonded to 3 Ru of the surface; 2 of its C are each bonded to 1 Ru of the surface. Within the adsorbate 6 Ni–C bonds opened.", "structure_from": "r²SCAN+rVV10 in our DFT code relaxed it, after a search with a learned potential. It's the lowest structure found in which the adsorbate stays whole, and its reactions, which may lead lower, weren't searched for. In that functional it lies at -1.69 eV from the clean slab and the free adsorbate.", "series": ["Core levels after adsorption of the compounds MCp2 on Ru(0001), with a quarter layer of O in hcp hollows (2×2), changing the central atom M", "Core levels after adsorption of NiCp2 on the metals, nitrides and oxides that meet in selective deposition, changing the surface", "Core levels after adsorption of NiCp2 on Ru(0001), changing how the surface is ended"], "slab": "The slab was cut from the bulk crystal, with 4 atomic layers. The lowest 2 are held at the bulk's places. Here its cell has 64 Ru, 4 O, Ni, 10 C and 10 H in all, on 1.01 nm², which makes 0.99 of the added species per nm².", "definition": "A binding energy is the energy that takes one electron out of that atom's core shell, with the other electrons relaxed and the nuclei held, as in the main line of an X-ray photoelectron spectrum (XPS). It counts from the Fermi level. For a shift from a gas, the clean face's work function is added. A shift is this line less the other, so that a positive one is a higher binding energy. Its initial-state part is the change in the depth of the shell's Kohn–Sham level without a hole, and its final-state part is the rest, which is negative where the hole is better screened. Satellites, multiplets and vibrations are left out.", "method": "Plane-wave PAW DFT in VASP 6.6.1, in r²SCAN, RPBE and PBEsol, all on that one structure, with a cutoff of 450 eV, real-space projectors, Gaussian smearing of 0.15 eV, a shifted 3×3 mesh, and the Coulomb kernel cut off across the vacuum. The PAW files are Ru, O, Ni, C and H. Each energy is the difference of two self-consistent total energies, with and without the hole (ΔSCF). The hole is spherical and has no spin, and the rest of the core is frozen. The runs have no spin. The electron goes to the Fermi level. Our own classical correction, for a charge and its mirror image with the calculated dipole, takes out the repulsion of the hole's periodic images. Charges are Bader's, from critic2, and count the hole's own. They're only a rough guide to a shift, since a hole makes its atom's basin swell, and the border between two atoms of one element moves easily. So a species' gain of Bader electrons overstates what the hole draws from the slab, most of all where its atom is bonded to the surface. A bond here is a distance within about 0.4 Å of the sum of two covalent radii.", "scale": "The calculation gives only differences, so each functional is made to match one measured line of each element, which no shift depends on: Ni 2p3/2 at 852.8 eV from the Fermi level in NiAl (as given by Hsu et al., 1988); C 1s at 290.84 eV in CH4 gas (as given by Wang and Chong, 2025); Ru 3d5/2 at 280 eV from the Fermi level in ruthenium (as given by the X-Ray Data Booklet).", "known_errors": "Our lab check was on faces of metals, clean and with atoms or small molecules. r²SCAN missed 19 measured shifts of the substrate's own top atoms by 0.07 eV on average, or 20% of their mean size (RPBE by 0.06 eV and PBEsol by 0.06 eV), and by 0.1 at most, and had the right sign in 15 of the 15 of 0.2 eV or more. It missed 34 binding energies by 0.20 eV on average, or 0.05% (RPBE by 0.26 eV and PBEsol by 0.27 eV), and by 0.7 at most. In a change of those from one species or surface to another it missed by 0.29 eV, or 23% of the changes' mean size. That met our own marks. It had no case like this one, with such a species on this sort of substrate, so these values' errors may be larger. A transition metal's own line in a compound is less sure: r²SCAN missed 6 measured shifts of Ti, Cr, Fe and Co between gases by 0.45 eV on average, or 18% (HSE06 by 0.30 eV). The scale of Ni is set in a metallic crystal, and carries over to other materials less well. On such scales r²SCAN's binding energies of gases were off from measurements by -0.1 to +0.1 eV for Sn, -1.2 to -0.3 eV for Ti, -1.1 to -0.3 eV for Cr, +0.3 to +0.4 eV for Fe and +0.2 to +0.9 eV for Co (at most 0.3%), and no other element was tested. A distance between such a line and another element's has that error too, and shifts between like compounds should be surer. On the molecules by which we chose the PAW files, r²SCAN's shifts differed on average from those of all-electron PySCF, whose whole core relaxes, by 0.08 eV for Ni (8%; 3 molecules; 0.23 eV in the final-state part alone), 0.05 eV for C (1%; 10 molecules; 0.03 eV in the final-state part alone) and 0.34 eV for Ru (5%; 3 molecules; 0.07 eV in the final-state part alone). In tests on Al, Cu or Ru, a line moved by 0.02 eV on average and 0.07 at most with the holes twice as far apart, at the same coverage (6 holes, in PBEsol); by 0.01 eV on average and 0.02 at most with a finer k-mesh (6 holes, in PBEsol); by 0.04 eV on average and 0.14 at most with a cutoff of 600 eV and exact projectors (6 holes, in r²SCAN). At the top of a tall species the holes' distance moved one by 0.11 eV. No thicker slab of a metal was tested. No shift of a surface species from a free molecule was checked against measurements, and such a one also has the error of the face's vacuum level. The lines are for this coverage, and include the field of the species in the other cells. In three PBEsol tests outside metals, a quarter of the coverage moved a line by 0.14 to 0.37 eV, or 14 to 27% of the species' change to the vacuum level. A line also depends on its structure: bonds 0.02 Å shorter moved one molecule's Hf 4f by 0.22 eV.", "doubts_on_the_structure": ["It counts as whole, but has 6 Ni–C bonds stretched by over 18%, and so has gone part of the way to a reaction."], "substrate": {"about": "Its own lines are of a hole in a supercell of 96 atoms of the bulk crystal, at the slab's calculated lattice. The scales' crystals have lattices of their own, so even a pure metal's line can differ a little from the one that sets its scale.", "binding_energy_eV": {"Ru 3d5/2": {"r²SCAN": 279.99, "RPBE": 280.0, "PBEsol": 279.99}}, "clean_face's_work_function_eV": {"r²SCAN": 5.21, "RPBE": 5.02, "PBEsol": 5.3}, "work_function_with_the_species_in_r²SCAN_eV": 4.35}, "lines": [{"line": "Ni 2p3/2", "atom": "Ni1", "which_is": "Ni in NiCp2, bonded to 4 C, and to 3 Ru of the surface", "atoms_like_it_with_itself": 1, "bond_lengths_ang": {"C": [2.11, 2.15, 2.3, 2.32], "surface Ru": [2.44, 2.54, 2.6]}, "height_over_the_clean_face's_outermost_heavy_atom_ang": 0.9, "binding_energy_eV": {"r²SCAN": 851.77, "RPBE": 851.79, "PBEsol": 851.82}, "shifts": [{"from": "free Ni(CO)4's Ni bonded to 4 C", "eV": {"r²SCAN": -4.84, "RPBE": -4.84, "PBEsol": -4.65}, "initial-state_part_in_r²SCAN_eV": -1.93, "final-state_part_in_r²SCAN_eV": -2.91}], "in_r²SCAN": {"bader_charge_without_and_with_the_hole_e": [0.36, 0.44], "species'_gain_of_bader_electrons_with_the_hole": 0.94, "correction_for_the_hole's_images_already_included_eV": 0.0}}, {"line": "C 1s", "atom": "C2", "which_is": "C in NiCp2, bonded to H and 2 C, and to Ru of the surface", "atoms_like_it_with_itself": 2, "bond_lengths_ang": {"H": [1.09], "C": [1.45, 1.46], "surface Ru": [2.28]}, "height_over_the_clean_face's_outermost_heavy_atom_ang": 1.1, "binding_energy_eV": {"r²SCAN": 283.31, "RPBE": 283.37, "PBEsol": 283.47}, "shifts": [{"from": "free CH4's C bonded to 4 H", "eV": {"r²SCAN": -2.32, "RPBE": -2.44, "PBEsol": -2.07}, "initial-state_part_in_r²SCAN_eV": 1.73, "final-state_part_in_r²SCAN_eV": -4.05}], "in_r²SCAN": {"bader_charge_without_and_with_the_hole_e": [-0.18, -1.2], "species'_gain_of_bader_electrons_with_the_hole": 0.78, "correction_for_the_hole's_images_already_included_eV": -0.01}}, {"line": "C 1s", "atom": "C3", "which_is": "C in NiCp2, bonded to H, 2 C and Ni", "atoms_like_it_with_itself": 4, "bond_lengths_ang": {"H": [1.08], "C": [1.4, 1.43], "Ni": [2.3]}, "height_over_the_clean_face's_outermost_heavy_atom_ang": 2.6, "binding_energy_eV": {"r²SCAN": 283.59, "RPBE": 283.61, "PBEsol": 283.71}, "shifts": [{"from": "free CH4's C bonded to 4 H", "eV": {"r²SCAN": -2.04, "RPBE": -2.21, "PBEsol": -1.83}, "initial-state_part_in_r²SCAN_eV": 1.96, "final-state_part_in_r²SCAN_eV": -4.0}], "in_r²SCAN": {"bader_charge_without_and_with_the_hole_e": [-0.04, -1.24], "species'_gain_of_bader_electrons_with_the_hole": 0.84, "range_of_the_like_atoms'_initial-state_shifts_from_this_one_eV": [-0.04, 0.07], "correction_for_the_hole's_images_already_included_eV": -0.03}}, {"line": "C 1s", "atom": "C4", "which_is": "C in NiCp2, bonded to H and 2 C", "atoms_like_it_with_itself": 4, "bond_lengths_ang": {"H": [1.08], "C": [1.38, 1.42]}, "height_over_the_clean_face's_outermost_heavy_atom_ang": 2.2, "binding_energy_eV": {"r²SCAN": 283.32, "RPBE": 283.33, "PBEsol": 283.4}, "shifts": [{"from": "free CH4's C bonded to 4 H", "eV": {"r²SCAN": -2.31, "RPBE": -2.49, "PBEsol": -2.13}, "initial-state_part_in_r²SCAN_eV": 1.65, "final-state_part_in_r²SCAN_eV": -3.96}], "in_r²SCAN": {"bader_charge_without_and_with_the_hole_e": [0.02, -1.23], "species'_gain_of_bader_electrons_with_the_hole": 0.75, "range_of_the_like_atoms'_initial-state_shifts_from_this_one_eV": [-0.14, 0.21], "correction_for_the_hole's_images_already_included_eV": -0.02}}, {"line": "Ru 3d5/2", "atom": "Ru5", "which_is": "surface Ru bonded to 9 Ru, and to C of the species", "atoms_like_it_with_itself": 2, "bond_lengths_ang": {"Ru": "2.59 to 2.72", "species C": [2.24]}, "height_over_the_clean_face's_outermost_heavy_atom_ang": -1.2, "binding_energy_eV": {"r²SCAN": 279.56, "RPBE": 279.6, "PBEsol": 279.61}, "shifts": [{"from": "the substrate's own line", "eV": {"r²SCAN": -0.43, "RPBE": -0.4, "PBEsol": -0.38}, "initial-state_part_in_r²SCAN_eV": -0.39, "final-state_part_in_r²SCAN_eV": -0.04}], "in_r²SCAN": {"bader_charge_without_and_with_the_hole_e": [0.11, -0.2], "correction_for_the_hole's_images_already_included_eV": 0.0}}, {"line": "Ru 3d5/2", "atom": "Ru6", "which_is": "surface Ru bonded to O and 9 Ru, and to Ni of the species", "atoms_like_it_with_itself": 3, "bond_lengths_ang": {"O": [2.01], "Ru": "2.52 to 2.87", "species Ni": [2.54]}, "height_over_the_clean_face's_outermost_heavy_atom_ang": -1.1, "binding_energy_eV": {"r²SCAN": 280.09, "RPBE": 280.08, "PBEsol": 280.09}, "shifts": [{"from": "the substrate's own line", "eV": {"r²SCAN": 0.1, "RPBE": 0.09, "PBEsol": 0.1}, "initial-state_part_in_r²SCAN_eV": 0.12, "final-state_part_in_r²SCAN_eV": -0.02}], "in_r²SCAN": {"bader_charge_without_and_with_the_hole_e": [0.2, -0.12], "range_of_the_like_atoms'_initial-state_shifts_from_this_one_eV": [-0.02, 0.06], "correction_for_the_hole's_images_already_included_eV": 0.0}}], "agreement_of_the_functionals": {"shifts_whose_sign_they_agree_on": 5, "shifts_whose_sign_they_disagree_on": 0, "other_shifts_within_0.1_eV_of_zero_in_one_or_more": 1, "their_mean_span": "0.23 eV, or 11% of the shifts' mean size"}, "clean_face's_top_atoms'_binding_energies_in_r²SCAN_eV": ["Ru bonded to O and 9 Ru, 1.1 Å deep: 280.10", "Ru bonded to 9 Ru, 1.2 Å deep: 279.49", "Ru bonded to 12 Ru, 3.2 Å deep: 280.20"], "structure": {"about": "In Å, with z along the outward normal. The atoms with lines are numbered, and the rest of the species and the slab's nearest atoms follow.", "cell_ang": [[10.788, 0.0, 0.0], [-5.394, 9.343, 0.0], [0.0, 0.0, 21.0]], "atoms": ["Ni1 0.00 0.00 0.00", "C2 -2.85 -1.51 0.19", "C3 1.21 -0.95 1.71", "C4 -3.09 0.51 1.30", "Ru5 2.78 -1.33 -2.08", "Ru6 -1.18 0.95 -2.04", "C 1.63 -2.32 1.61", "C 2.68 -2.39 0.73", "C 2.92 -1.08 0.14", "C 1.94 -0.17 0.81", "H 0.58 -0.58 2.51", "H 1.21 -3.14 2.16", "H 3.28 -3.27 0.53", "H 3.95 -0.72 0.16", "H 2.13 0.89 0.91", "C -1.59 -1.18 0.85", "C -3.76 -0.45 0.57", "C -1.76 0.06 1.51", "H -0.87 -1.95 1.08", "H -3.18 -2.54 0.23", "H -4.83 -0.48 0.42", "H -3.50 1.44 1.66", "H -1.06 0.55 2.18", "O -2.60 1.86 -0.95", "O 2.85 1.82 -0.94", "Ru -2.63 -1.35 -2.07", "Ru 0.08 -1.28 -2.07", "O 5.46 6.38 -0.95", "O 5.47 -2.91 -0.94", "Ru 1.34 0.95 -2.02", "Ru 0.09 1.75 -4.14", "Ru -1.25 -0.55 -4.15", "Ru 1.41 -0.55 -4.15", "Ru 4.13 -0.56 -4.16", "Ru 2.78 -2.91 -4.16", "Ru 5.46 -1.26 -2.10", "Ru 0.08 3.33 -2.14", "Ru 1.50 5.60 -2.08", "Ru 4.22 0.96 -2.10", "Ru 1.51 -3.73 -2.07", "Ru 4.05 -3.73 -2.09", "Ru -2.62 1.77 -4.22", "Ru -4.04 0.97 -2.04", "Ru -2.61 3.44 -2.09", "Ru 4.04 5.61 -2.09"]}, "run_times": ["the ground state of a slab in VASP, in PBEsol and then RPBE and then r²SCAN (89 atoms): 2,365 s on 16 vCPUs (AMD EPYC).", "a core hole of a slab in VASP, in PBEsol and then RPBE and then r²SCAN, 6 runs (89 atoms): 1,649 to 3,020 s each on 16 vCPUs (AMD EPYC, Intel Xeon)."]}